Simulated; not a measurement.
{"formula": "Y3Zn", "space_group": "Cmcm", "property": "electric field gradients and quadrupole couplings", "method": {"name": "r²SCAN", "program": "dft", "known_error": "In our tests on 74 crystals, none a known magnet or with a U, 83 quadrupole couplings lay typically 10% from the measured ones, but small ones can be far off, and in four salts with nearly degenerate d orbitals Fe's Mössbauer splittings were mostly 1.6 to 3 times too large."}, "notes": ["The gradients are for atoms at rest. Vzz is the tensor's principal value of largest size. A coupling is the size of eQVzz/h, for the isotope's tabulated quadrupole moment Q (Stone, IAEA, INDC(NDS)-0833, 2021). A site's number counts its element's sites in the structure's order.", "The gradients are those of the magnetic state, whose order, uneven filling of the orbitals or slight distortion can give a site a gradient or an asymmetry that the structure's symmetry forbids. Where it makes a site's atoms differ, the largest is given. An NQR line leaves out the hyperfine field of that order, which would split it.", "The remaining notes are on the crystal's structure and ground state.", "r²SCAN can give a metal moments that are too large, or that the real one lacks, and can choose the wrong order."], "caution": "Some of these results are doubtful; see the notes after them.", "values": {"sites": {"Y1": {"Vzz_1e21_V_per_m2": 3.65, "asymmetry": 0.47}, "Y2": {"Vzz_1e21_V_per_m2": 1.5, "asymmetry": 0.71}, "Zn": {"Vzz_1e21_V_per_m2": 5.17, "asymmetry": 0.06, "Vzz_axis": "along a", "isotope": "67Zn", "quadrupole_coupling_size_MHz": 15.2, "highest_NQR_line_MHz": 4.57}}}, "structure": {"cell": {"a": 3.714, "b": 12.71, "c": 9.698}, "sites": [["Y", "4c", 0, 0.0628, 0.25], ["Y", "8f", 0, 0.3664, 0.0557], ["Zn", "4c", 0, 0.7495, 0.25]], "relaxed_in": "r²SCAN", "starting_structure": "a calculated one from the Alexandria database"}, "ground_state": {"method": "r²SCAN", "program": "dft", "energy_above_hull_meV_per_atom": 31, "magnetic_order": "antiferromagnetic"}, "notes_on_the_results": {"notes": ["At Y1 and Y2, a coarser mesh of k-points may change the gradient by up to a quarter, or by 0.04 × 10²¹ V/m² where it is small."]}, "run_times": {"this_property": ["r²SCAN single point with electric field gradients, 2 runs (8 atoms, spin-polarised): 2.7 min (864 k-points) and 6.1 min (1,800 k-points) on 16 vCPUs (Intel Xeon)."]}}